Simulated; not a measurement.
{"formula": "CsMn2GeCl8", "space_group": "P-3", "property": "band gap", "method": {"name": "HSE06, without phonons or spin–orbit coupling", "program": "dft", "known_error": "We have no test on such magnets, and in our tests on 44 magnetic insulators of 3d metals HSE06 missed the measured gap by 0.7 eV on average."}, "notes": ["The least direct gap is taken within one spin.", "HSE06's band edges were sought on its k-mesh, at points where the ground state's bands lie at or near their edges, and where its own levels pointed to a narrower gap. So a place that symmetry doesn't fix is usually taken from those bands, and is only rough.", "HSE06 can hold up moments and open a false gap in a compound that is really a metal, as many with one d electron or a mixed valence are.", "Coordinates of k are in the reciprocal axes of the conventional cell.", "The remaining notes are on the crystal's structure and ground state.", "r²SCAN+U+rVV10 can choose the wrong magnetic order, or give one to a crystal that really has none."], "caution": "The crystal's structure or ground state is in some doubt; see the notes after the results.", "structure": {"cell": {"a": 6.348, "c": 9.088}, "sites": [["Cs", "1a", 0, 0, 0], ["Mn", "2d", "1/3", "2/3", 0.266], ["Ge", "1b", 0, 0, 0.5], ["Cl", "2d", "1/3", "2/3", 0.0142], ["Cl", "6g", -0.0249, 0.3027, 0.341]], "relaxed_in": "r²SCAN+U+rVV10 (U = 1.7 eV on Mn)", "starting_structure": "a calculated one from the Alexandria database"}, "values": {"band_gap_eV": 1.02, "gap_type": "between opposite spins", "valence_top_at": "near k = (0.2, 0, 0.5)", "conduction_bottom_at": "Γ", "least_direct_gap_eV": 1.87, "least_direct_gap_at": "Γ", "sizes_of_the_largest_moments_within_atomic_spheres_μB": {"Mn": 4.25, "Ge": 0.23}}, "ground_state": {"method": "r²SCAN+U+rVV10", "program": "dft", "energy_above_hull_meV_per_atom": 138, "band_gap_eV": 0.49, "magnetic_order": "ferromagnetic", "kind_of_order_is_decided_in_this_method": false}, "notes_on_the_results": {"notes": ["The valence top is in the minority spin, and the conduction bottom in the other.", "The remaining notes are on the crystal's structure and ground state.", "The magnetic order is undecided, since the lowest states are too close to rank with confidence.", "The gap depends on the order: in r²SCAN+U+rVV10 and on the same k-points, another state, with opposed spins and no net moment, has a gap that is 0.18 eV wider."]}, "run_times": {"this_property": ["HSE06 single point with band energies (12 atoms, 24 k-points, bands at 3 k-points, spin-polarised): 55 s on 16 vCPUs (Intel Xeon)."]}}